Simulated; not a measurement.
{"formula": "CaPt3O6", "space_group": "Cmmm", "property": "point defect", "of": {"defect": "Cl on O's site", "site": ["O", "8p", 0.2059, 0.3699, 0]}, "method": {"name": "r²SCAN supercell at one k-point, searched from several starting structures in PBEsol, corrected for its size, and set against HSE06's band edges", "program": "VASP 6.6.1, with our DFT code for the band edges and the permittivity, and pydefect 0.10.1 for the correction"}, "notes": ["Cl₂ and O₂ are taken as no richer than at 1000 K and 1 bar, and all else is at 0 K.", "Only the nearest neighbours are listed, so longer bonds may be left out."], "caution": "Some of these results are doubtful; see the notes after them.", "values": {"host_band_gap_eV": 1.11, "stable_charges": [1, 0], "further_charges_may_be_stable": true, "transition_levels": [{"charges": "+1/0", "above_valence_band_eV": null, "below_conduction_band_eV": null}], "formation_energy_with_fermi_level_at_valence_band_top_eV": {"+1": 2.64, "0": null}, "formation_energy_with_fermi_level_in_mid_gap_eV": 3.19, "growth_for_these_energies": {"favours_the_defect": "most", "chemical_potentials_from_elements_at_0_K_eV": {"Cl": -1.2, "O": -1.1}, "in_equilibrium_with": ["O₂ gas at 1000 K and 1 bar", "elemental Pt", "solid CaCl₂ from the Materials Project"]}, "unpaired_electrons": {"+1": 0, "0": 1}}, "structure": {"cell": {"a": 7.228, "b": 10.181, "c": 3.228}, "sites": [["Ca", "2a", 0, 0, 0], ["Pt", "2b", 0.5, 0, 0], ["Pt", "4f", 0.25, 0.25, 0.5], ["O", "4j", 0, 0.1625, 0.5], ["O", "8p", 0.2059, 0.3699, 0]], "relaxed_in": "r²SCAN", "starting_structure": "a calculated one, made by putting other elements into a structure from the Materials Project or the Crystallography Open Database and relaxing it with the learned potential PET-OMat"}, "ground_state": {"method": "r²SCAN", "program": "our DFT code", "energy_above_hull_meV_per_atom": 0, "magnetic_order": "none"}, "notes_on_the_results": {"notes": ["Charges from +1 to −1 were calculated, in a supercell of 80 atoms whose images lie 9.7 Å apart. There, at one mean-value k-point, away from Γ, VASP relaxed twelve defect structures with PBEsol, and then, with r²SCAN, the best at each charge that the defect held. A relaxation stops, often at its first step in the second functional, once it is predicted to gain under 4 meV more in the first or 8 meV in the second, and that gain is counted. One that runs out of steps may have up to 50 meV left. The size correction (after Kumagai and Oba) uses a static permittivity of 11.8 to 18.0 by axis, from our DFT code's perturbation theory with r²SCAN. That functional gives this crystal a direct gap of only 0.31 eV, so the permittivity is a rough one, from a coarse k-mesh that avoids the points of high symmetry. Of two sites it is on the one that is lowest at a charge of +1, by 0.12 eV in PBEsol. Its other charges were started only there, and on another site its levels may differ.", "Aligned by the mean electrostatic potential, HSE06's valence-band top lies 0.46 eV below r²SCAN's, and its conduction-band bottom 0.39 eV above r²SCAN's, whose gap is 0.26 eV with the supercell's settings. These values leave out spin–orbit coupling, which narrows the ground state's gap by 0.04 eV. Unless it is said below, a deep level stays put while those edges move, so its depth changes by that edge's shift.", "At a charge of 0 the electron has a wide orbital made of the band's own states, so that electron's energy is counted from the conduction-band bottom, and moves with it from r²SCAN to HSE06. It isn't clear whether one of its orbitals shifts with a band edge from r²SCAN to HSE06, which leaves its donor level (between 0.11 and 0.50 eV below the conduction-band bottom) unsettled.", "At a charge of +1, it has 3 Pt at 2.14 to 2.23 Å, where O had 3 Pt at 1.99 to 2.05 Å. At a charge of 0, with one unpaired electron and 48% of the atoms' spin on two Pt, it has 3 Pt at 2.14 to 2.25 Å, where O had 3 Pt at 1.99 to 2.05 Å.", "This method has missed carriers that trap themselves on low-spin Co in its oxides, so it may miss one on Pt here, and a level near a band edge may in truth be deeper. At a charge of −1 the extra electrons spread widely from each of the search's usual starting structures that settled in PBEsol, whose conduction band lies too low. So four distorted starting structures were relaxed again at a k-point where that band lies 0.20 eV higher. None gave a settled structure with those electrons localised in the gap. A DX centre isn't ruled out.", "These numbers aren't settled, and are only for information. With the Fermi level at the valence-band top, the formation energy came out at 3.64 eV at a charge of 0. Counted from the valence-band top, the runs put the level (+1/0) at 1.00 eV.", "With the Fermi level at the valence-band top, the formation energy is 5.03 eV at a charge of −1. By these runs that charge is never stable, and in a larger cell the defect may not keep it.", "The remaining notes are on the crystal's structure and ground state.", "In r²SCAN, a gap as narrow as this crystal's is often half the real one, or less."], "on_the_method": {"known_error": "Twenty donors' levels were 0.15 eV from measured ones on average, but the seven deeper than 0.1 eV were 0.4 off and the worst 1.4; formation energies were 0.5 eV off for Schottky and Frenkel pairs, nearly all in halides, and a like calculation of neutral oxygen vacancies was 0.8 eV off."}}, "run_times": {"this_property": ["Our DFT code, r²SCAN single point (10 atoms, 105 k-points): 3 s on 4 vCPUs (Intel Xeon 6975P-C).", "Our DFT code, HSE06 single point with band energies (10 atoms, 150 k-points, bands at 4 k-points): 66 s on 16 vCPUs (AMD EPYC).", "Our DFT code, r²SCAN single point with band energies (10 atoms, 150 k-points, bands at 4 k-points): 8 s on 4 vCPUs (AMD EPYC).", "Our DFT code, r²SCAN DFPT permittivity and Born charges with their ground state (10 atoms, 105 k-points): 1.8 min on 16 vCPUs (AMD EPYC).", "Our DFT code, r²SCAN DFPT Γ-point phonons with their ground state (10 atoms, 105 k-points): 8.4 min on 16 vCPUs (AMD EPYC).", "pydefect, finite-size charge corrections, 12 runs: 2 to 3 s each on 4 vCPUs (AMD EPYC), summing to 26 s.", "Its runs, timed or not, include those on the perfect crystal, and any on an element, but not those behind its hull of competing phases."]}}